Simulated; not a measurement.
{"formula": "LaFe2Ga2B", "space_group": "P4/mmm", "property": "optical response and colour of a metal", "method": {"name": "r²SCAN", "program": "dft", "known_error": "In our tests on 21 metals, its reflectance near 633 nm missed the measured one by 4 percentage points in the median, but by 19 to 28 in copper, TiN and AuAl₂, and in an earlier test by 38 in VN."}, "notes": ["The spectrum is that of independent particles, without local fields or spin–orbit coupling. The free electrons' damping isn't calculated, but taken as 0.1 eV. The transitions between bands are smeared by 0.1 eV, and their lifetimes, which would smooth peaks and dips, are left out.", "A reflectance is a flat surface's at normal incidence, and the colour is that of its mirror reflection in daylight. They and ε are means over polarisations. The film is free-standing and has that mean ε, and the sunlight is AM1.5G. The sphere is far smaller than the wavelength, and a value for a range is a mean over photon energy.", "The lowest plasmon is taken as the first energy at which ε₁ rises through zero with an ε₂ under 2, or under 5 if that zero is sharp. The strongest peak of energy loss can lie far higher. Over 8 eV ε₁ often grazes zero, so the plasmon can be many eV wide, and another zero could have counted. Its energy hasn't been tested against measurement.", "The remaining notes are on the crystal's structure and ground state.", "r²SCAN puts the magnetic metals Cr, Fe and Co too low in energy beside many of their compounds, so one that has been made can seem unstable, most of all where that element is among its competing phases.", "r²SCAN can give a metal moments that are too large, or that the real one lacks, and can choose the wrong order."], "caution": "Some of these results are doubtful; see the notes after them.", "values": {"unscreened_plasma_energy_of_free_electrons_eV": 2.0, "polarisation_of_plasmon_and_onset": "across c", "lowest_plasmon_eV": 14.43, "interband_onset_eV": null, "reflectance_percent": {"450 nm": 44, "550 nm": 48, "633 nm": 49, "650 nm": 50}, "permittivity_at_633_nm": {"ε1": 3.1, "ε2": 18}, "interband_ε2": {"0.5 eV": 69, "0.75 eV": 44, "1 eV": 28, "1.25 eV": 19, "1.5 eV": 20, "2 eV": 18, "3 eV": 13, "5 eV": 9.8}, "colour_CIELAB": {"L*": 75, "a*": 0, "b*": 4, "C*": 4}, "sunlight_absorbed_by_an_opaque_piece_percent": 48, "daylight_through_a_10_nm_film_percent": 27, "width_of_hyperbolic_range_eV": null, "absorption_of_a_small_sphere_in_water_um2_per_um3": {"400 to 700 nm": 15, "700 to 1350 nm": 6.0}, "mean_interband_ε2_from_800_to_2500_nm": 33}, "structure": {"cell": {"a": 4.072, "c": 5.707}, "sites": [["La", "1a", 0, 0, 0], ["Fe", "2e", 0, 0.5, 0.5], ["Ga", "2h", 0.5, 0.5, 0.2407], ["B", "1b", 0, 0, 0.5]], "relaxed_in": "r²SCAN", "starting_structure": "a calculated one from the Alexandria database"}, "ground_state": {"method": "r²SCAN", "program": "dft", "energy_above_hull_meV_per_atom": 191, "magnetic_order": "antiferromagnetic"}, "notes_on_the_results": {"notes": ["The free electrons' plasma energy is 2.00 eV (2.2 across c and 1.6 along c). The plasmon is given for light polarised across c, where the crystal conducts best. That polarisation's ε₁ first rises through zero at 0.52 eV, but with an ε₂ of 59 that is too damped to count as a plasmon. The lowest zero that is sharp, or has little loss, is the plasmon at 14.43 eV.", "For light polarised across c, the ε₂ of the transitions between bands is already over 1 at 0.3 eV, the lowest energy that is looked at, so no onset is given. A clear window, in which it stays under 1 just above the plasmon, is looked for only where the plasmon lies under 5 eV.", "At 633 nm, by axis, ε is 2.8 + 20i across c and 3.8 + 15i along c. Depending on the polarisation, the reflectance runs from 46 to 57%, a contrast of 11 points.", "The absorption of a small sphere of it in water has no strong, clear peak between 0.5 and 5 eV, but rises to 48 μm² per μm³ by 5 eV. The sphere's plasmon needs ε₁ near −3.5 and a small ε₂.", "From 4.73 eV to 6.02 eV, ε₁ is negative for one polarisation and positive for another, and that is the widest of several such stretches. But to count as hyperbolic it has to be larger in size than ε₂ in both, and no such range is 0.05 eV wide. Within that stretch it comes nearest at 5.23 eV, where ε is −0.07 + 8.9i across c and −1.2 + 12i along c.", "These are the figures of the magnetic order that is given, and can change much with that order. The plasma energy and colour can be far off if the moments are false. Its magnetic order, with its orbitals, has less symmetry than the structure, and so adds to any difference between polarisations. Domains, or warmth, would average that part out. r²SCAN misplaces the f levels of La, so the transitions from or to them are unreliable.", "The order of its spins splits polarisations that the structure makes alike, so its contrast between polarisations and any hyperbolic range may owe something to that order, and aren't given as values.", "The remaining notes are on the crystal's structure and ground state.", "In its magnetic order, a distortion strains the crystal by up to 1.0%, which is averaged out in the structure that is given."]}, "run_times": {"this_property": ["r²SCAN single point with independent-particle optics (12 atoms, 432 k-points, 175 bands, k·p interpolation between the k-points, spin-polarised): 73 s on 16 vCPUs (AMD EPYC)."]}}